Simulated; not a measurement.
{"material": "amorphous Al₇₁Hf₁₈Si₁₁ oxide", "family": "amorphous high-κ oxides", "design": {"base": "Al", "second": "Hf", "second_percent": 18, "third": "Si", "third_percent": 11, "fourth": null, "fourth_percent": 0, "nitrogen": 0}, "nominal_atomic_percent": {"Al": 26.84, "Hf": 6.81, "O": 62.19, "Si": 4.16}, "method": "One cell of this glass, which learned potentials quenched from the melt and DFT then relaxed. One cell's values scatter about the glass's. Springs kept the hot anions from pairing. So fast a quench leaves more disorder than a real glass has, and the composition may really crystallise or unmix. VASP then calculated the cells in r²SCAN+rVV10 at one k-point, without spin. A cell counts as relaxed if no force is over 0.15 eV/Å. A learned potential proposes how the ions follow a strain or a field, and directions in which it slides are pinned. That can leave one cell's modulus a fifth too high. The moduli are Voigt's averages, an upper bound. Neighbours are counted within 1.32 times the cation's usual distance to its three nearest anions, and their means are over the cations. The mean bond length averages each kind of bond's median. The formation energy is from the elements' crystals and molecules, whose runs had their own cutoff and k-meshes, with no correction. The electrons' responses are plain r²SCAN's. The spectrum is of independent electrons on a finer mesh, with the empty bands raised by HSE06's shift. Tauc's line is fitted where α is 30,000 to 200,000 per cm, and no gap is given where it ends well below the cells' lowest transitions. The index is at 633 nm, from ε∞ in a finite field, with that spectrum's dispersion.", "check_against_measurements": {"summary": "Against measurements on dense films and bulk glasses of oxides and oxynitrides, this method's mean error, and its root-mean-square error in a change, were: density 1% low and 5% (45 cases); Young's modulus 18% low and 21% (29 cases); index 1% high and 3% (34 cases); dielectric constant κ 3% low and 37% (76 cases); Tauc gap 13% low and 23% (31 cases, and 1 with no value). Over amorphous materials of all sorts, they were 1% high and 2% for 50 bond lengths, and 1% high and 13% for 53 coordination numbers. No formation energy or thermal conductivity was compared.", "properties": {"density": {"bar": "met", "least_change_taken_as_resolved": "12%"}, "Young's modulus": {"bar": "missed, with an error in a change of 21% (23% among films), against a bar of 11% and 64% for predicting no change", "least_change_taken_as_resolved": "26%"}, "refractive index": {"bar": "missed, with an error in a change of 4.1% among films, against a bar of 3.5% and 19% for predicting no change", "least_change_taken_as_resolved": "7%"}, "dielectric constant κ": {"bar": "missed, with an error in a change of 37% (45% among films), against a bar of 15% and 90% for predicting no change", "least_change_taken_as_resolved": "57%"}, "Tauc gap": {"bar": "missed, with an error in a change of 23%, against a bar of 9% and 39% for predicting no change", "least_change_taken_as_resolved": "26%"}, "mean bond length": {"bar": "missed, with an error in a change of 2.7% among films, against a bar of 2% and 22% for predicting no change", "least_change_taken_as_resolved": "4%"}, "mean coordination number": {"bar": "missed, with an error in a change of 13% (15% among films), against a bar of 10% and 69% for predicting no change", "least_change_taken_as_resolved": "17%"}}}, "atoms_in_the_cell": {"Al": 26, "Hf": 7, "O": 61, "Si": 4}, "density_g_per_cm3": 4.558, "youngs_modulus_gpa": 155.684, "mean_coordination": 4.784, "mean_bond_length_angstrom": 1.859, "formation_energy_ev_per_atom": -3.313, "bulk_modulus_gpa": 122.038, "shear_modulus_gpa": 60.465, "failures": [], "structure_from_the_learned_potential": {"cubic_cell_side_angstrom": 10.354, "positions_angstrom": {"Al": [[6.85, 5.866, 4.699], [1.1, 0.838, 3.054], [8.162, 9.741, 6.124], [8.453, 9.815, 0.514], [8.949, 6.072, 2.934], [6.991, 8.185, 9.102], [0.532, 8.319, 9.122], [8.309, 1.931, 2.252], [1.375, 3.742, 9.678], [0.292, 3.869, 1.914], [2.7, 9.413, 5.158], [8.021, 2.093, 7.141], [4.715, 5.76, 0.947], [4.86, 0.43, 6.532], [5.811, 3.41, 0.522], [6.347, 0.942, 8.9], [8.598, 3.018, 10.014], [4.352, 7.236, 3.817], [2.708, 2.261, 5.172], [9.111, 8.991, 3.581], [6.654, 7.969, 2.076], [3.225, 2.673, 1.949], [1.314, 6.691, 3.604], [0.541, 1.104, 6.761], [7.831, 5.867, 0.006], [6.222, 7.455, 6.721]], "Hf": [[3.689, 9.701, 1.857], [2.036, 5.295, 7.226], [3.692, 8.569, 8.606], [3.457, 1.991, 8.682], [0.752, 0.754, 10.292], [9.077, 5.537, 7.604], [9.894, 3.879, 4.859]], "O": [[8.355, 4.978, 4.258], [6.17, 5.111, 0.184], [0.111, 7.626, 7.534], [9.472, 2.964, 3.009], [1.656, 10.289, 1.573], [1.117, 1.588, 8.36], [3.159, 4.164, 5.925], [10.029, 7.435, 3.286], [10.304, 2.959, 0.155], [7.052, 9.887, 9.77], [6.99, 7.473, 0.425], [0.523, 5.038, 3.353], [8.306, 4.511, 9.177], [4.184, 8.955, 0.168], [4.342, 3.979, 1.383], [8.31, 6.941, 8.889], [8.718, 3.58, 6.574], [0.793, 7.012, 10.153], [1.537, 4.747, 0.845], [2.755, 7.002, 7.714], [3.453, 8.718, 3.705], [2.41, 2.199, 0.052], [7.992, 1.858, 8.875], [1.554, 7.799, 5.112], [8.976, 5.355, 1.334], [3.528, 1.676, 6.641], [7.487, 9.671, 4.511], [1.878, 9.496, 9.166], [3.16, 5.927, 4.09], [5.726, 9.444, 2.603], [6.496, 1.193, 7.018], [9.135, 0.808, 6.602], [3.394, 6.325, 10.323], [0.516, 4.782, 8.486], [5.142, 0.472, 4.809], [9.789, 9.526, 9.757], [1.174, 9.838, 6.368], [5.483, 7.532, 8.332], [7.422, 2.86, 0.982], [7.408, 6.938, 3.307], [4.166, 1.215, 1.839], [3.47, 3.155, 3.777], [2.368, 0.657, 4.32], [9.367, 8.603, 5.464], [2.844, 3.905, 8.561], [0.306, 5.381, 6.034], [10.006, 0.136, 3.596], [3.848, 9.262, 6.517], [1.465, 2.484, 2.399], [0.942, 2.429, 5.624], [5.067, 6.916, 2.24], [6.98, 1.438, 3.17], [5.501, 4.736, 4.472], [7.195, 8.863, 7.248], [5.331, 2.359, 9.526], [5.52, 7.247, 5.138], [4.687, 0.221, 8.422], [2.087, 7.097, 2.088], [8.209, 9.017, 2.022], [9.205, 0.967, 1.016], [7.403, 6.146, 6.431]], "Si": [[6.275, 0.143, 3.752], [1.939, 6.368, 0.679], [0.441, 8.377, 6.147], [3.929, 4.541, 4.532]]}}, "structure_relaxed_by_dft": {"cubic_cell_side_angstrom": 10.346, "positions_angstrom": {"Al": [[6.847, 5.859, 4.694], [1.099, 0.84, 3.061], [8.157, 9.726, 6.121], [8.448, 9.811, 0.515], [8.949, 6.06, 2.937], [6.983, 8.187, 9.098], [0.529, 8.317, 9.116], [8.304, 1.931, 2.248], [1.375, 3.732, 9.657], [0.289, 3.873, 1.902], [2.697, 9.405, 5.159], [8.009, 2.093, 7.133], [4.719, 5.764, 0.935], [4.857, 0.429, 6.532], [5.801, 3.403, 0.53], [6.34, 0.947, 8.896], [8.589, 3.027, 9.999], [4.344, 7.231, 3.816], [2.711, 2.263, 5.172], [9.103, 8.979, 3.58], [6.65, 7.963, 2.078], [3.213, 2.671, 1.925], [1.312, 6.687, 3.6], [0.537, 1.1, 6.762], [7.828, 5.868, 0.001], [6.209, 7.448, 6.718]], "Hf": [[3.69, 9.696, 1.865], [2.037, 5.283, 7.209], [3.687, 8.556, 8.604], [3.456, 1.983, 8.678], [0.751, 0.76, 10.296], [9.076, 5.547, 7.594], [9.889, 3.869, 4.855]], "O": [[8.351, 4.973, 4.261], [6.173, 5.1, 0.185], [0.108, 7.608, 7.533], [9.462, 2.967, 3.004], [1.658, 10.278, 1.583], [1.107, 1.6, 8.36], [3.152, 4.138, 5.906], [10.021, 7.432, 3.278], [10.288, 2.969, 0.154], [7.04, 9.887, 9.774], [6.973, 7.466, 0.426], [0.519, 5.038, 3.348], [8.302, 4.517, 9.159], [4.173, 8.944, 0.175], [4.329, 3.986, 1.375], [8.309, 6.947, 8.885], [8.716, 3.573, 6.563], [0.789, 7.015, 10.152], [1.544, 4.74, 0.837], [2.747, 6.997, 7.694], [3.447, 8.712, 3.709], [2.404, 2.203, 0.056], [7.989, 1.857, 8.867], [1.554, 7.79, 5.099], [8.969, 5.345, 1.332], [3.52, 1.668, 6.643], [7.481, 9.664, 4.511], [1.876, 9.496, 9.154], [3.16, 5.913, 4.084], [5.717, 9.428, 2.612], [6.479, 1.205, 7.019], [9.122, 0.802, 6.6], [3.397, 6.328, 10.297], [0.521, 4.782, 8.472], [5.13, 0.482, 4.807], [9.775, 9.521, 9.743], [1.173, 9.822, 6.368], [5.477, 7.523, 8.332], [7.417, 2.854, 0.978], [7.409, 6.938, 3.313], [4.171, 1.22, 1.82], [3.461, 3.142, 3.757], [2.368, 0.659, 4.32], [9.354, 8.584, 5.462], [2.845, 3.894, 8.541], [0.31, 5.384, 6.017], [9.998, 0.133, 3.606], [3.846, 9.254, 6.516], [1.456, 2.476, 2.389], [0.942, 2.423, 5.622], [5.065, 6.906, 2.241], [6.971, 1.436, 3.161], [5.508, 4.711, 4.474], [7.183, 8.858, 7.248], [5.329, 2.362, 9.519], [5.511, 7.228, 5.136], [4.686, 0.215, 8.424], [2.096, 7.091, 2.087], [8.2, 9.014, 2.022], [9.21, 0.966, 1.022], [7.401, 6.147, 6.425]], "Si": [[6.267, 0.145, 3.753], [1.943, 6.363, 0.674], [0.442, 8.359, 6.142], [3.932, 4.524, 4.515]]}}, "run_times": ["melt and quench on the learned potential PET-MAD-S 1.6 (with VASP's single points, to correct its pressure), 6 runs (98 to 103 atoms): 7,301 to 9,605 s each on 4 vCPUs (AMD EPYC).", "r²SCAN+rVV10 relaxation in VASP, 6 runs (98 to 103 atoms): 209 to 285 s each on 16 vCPUs (AMD EPYC, Intel Xeon).", "r²SCAN response to a field in VASP, 4 runs (98 to 103 atoms): 718 to 3,497 s each on 16 vCPUs (AMD EPYC).", "r²SCAN+rVV10 force constants in VASP, 4 runs (98 to 103 atoms): 379 to 793 s each on 16 vCPUs (AMD EPYC).", "r²SCAN+rVV10 elastic constants in VASP, 6 runs (98 to 103 atoms): 538 to 1,050 s each on 16 vCPUs (AMD EPYC, Intel Xeon).", "HSE06 levels in VASP, 4 runs (98 to 103 atoms): 91 to 207 s each on 16 vCPUs (AMD EPYC, Intel Xeon).", "r²SCAN optical spectrum in VASP, 4 runs (98 to 103 atoms): 353 to 605 s each on 16 vCPUs (AMD EPYC, Intel Xeon)."]}